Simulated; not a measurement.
{"formula": "Y3P2S", "space_group": "P-3m1", "property": "electric field gradients and quadrupole couplings", "method": {"name": "r²SCAN", "program": "dft", "known_error": "In our tests on 74 crystals, 83 quadrupole couplings of various elements lay typically 10% from the measured ones, and within 25% four times in five, though small ones can be far off."}, "notes": ["The gradients are for atoms at rest. Vzz is the tensor's principal value of largest size. A coupling is the size of eQVzz/h, for the isotope's tabulated quadrupole moment Q (Stone, IAEA, INDC(NDS)-0833, 2021). A site's number counts its element's sites in the structure's order."], "caution": "Some of these results are doubtful; see the notes after them.", "structure": {"cell": {"a": 3.986, "c": 9.759}, "sites": [["Y", "1a", 0, 0, 0], ["Y", "2d", "1/3", "2/3", 0.3256], ["P", "2d", "1/3", "2/3", 0.8307], ["S", "1b", 0, 0, 0.5]], "relaxed_in": "r²SCAN", "starting_structure": "a calculated one from the Open Quantum Materials Database"}, "values": {"sites": {"Y1": {"Vzz_1e21_V_per_m2": -0.32, "asymmetry": 0.0}, "Y2": {"Vzz_1e21_V_per_m2": 1.07, "asymmetry": 0.0}, "P": {"Vzz_1e21_V_per_m2": 0.57, "asymmetry": 0.0}, "S": {"Vzz_1e21_V_per_m2": -1.07, "asymmetry": 0.0, "Vzz_axis": "along c", "isotope": "33S", "quadrupole_coupling_size_MHz": 1.8, "highest_NQR_line_MHz": 0.901}}}, "ground_state": {"method": "r²SCAN", "program": "dft", "energy_above_hull_meV_per_atom": 11, "magnetic_order": "none"}, "notes_on_the_results": {"notes": ["By Löwdin's projections, S's p orbital along the axis of Vzz holds 1.61 electrons, and the two across it 1.60 each on average. These counts move charge from anions to cations, so they compare only between sites with like neighbours, and to about 0.03 electron. In our tests an imbalance of under 0.2 electron followed the gradient poorly.", "At Y1, Y2 and P, a coarser mesh of k-points may change the gradient by up to a quarter, or by 0.04 × 10²¹ V/m² where it is small.", "The remaining notes are on the crystal's structure and ground state.", "The crystal lies 11 meV per atom above another structure of this formula, one from OQMD in space group Immm."]}, "run_times": {"this_property": ["r²SCAN single point with electric field gradients (6 atoms, 3,087 k-points): 6 s on 16 vCPUs (AMD EPYC).", "r²SCAN single point with electric field gradients (6 atoms, 1,701 k-points): 14 s on 4 vCPUs (AMD EPYC).", "r²SCAN single point (6 atoms, 735 k-points): 11 s on 4 vCPUs (Intel Xeon).", "Together these used 3.3 vCPU-minutes."]}}